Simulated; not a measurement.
{"property": "binding energies and charge levels of a defect pair", "host": "silicon", "formula": "Si", "space_group": "Fd-3m", "defect": "Ge on a site of Si next to an interstitial O", "symbol": "Ge_Si–O_i", "method": "The defects' values and the gaps are calculated by DFT, and not measured. The main ones are the hybrid HSE06's, with r²SCAN's beside them where those were obtained. The program is the DFT code, a plane-wave PAW code, at 420 eV, with one mean-value k-point in each supercell. In every functional the cell is held at r²SCAN's lattice, and the host's sites and the distances between them are r²SCAN's. At each charge r²SCAN relaxed many starts in the small cell (sites, bonds made or broken, spins and random moves), and the best of those in the main cell. HSE06 then relaxed the best few at the charges that might be stable, with further starts where a carrier might settle on one atom. In the main cell the lowest states' energies add r²SCAN's change from that k-point to a 2×2×2 mesh. Charged cells have Kumagai and Oba's correction (Phys. Rev. B 89, 195205), by our own code, with the static permittivity. Band edges are the perfect crystal's in the same functional, a hybrid's from a coarse mesh plus r²SCAN's change to a fine one, and they aren't shifted to the measured gap. As a check of the size, r²SCAN's lowest structures were relaxed again in the large cell. There is no spin–orbit coupling, dispersion term or vibrational energy. Each run's spin is collinear and fixed. Open shells with no net spin were tried only on dangling bonds in a covalent crystal, or where some moments had turned over by themselves. Holes on separate anions were mostly tried only with parallel spins, so their net spin is undecided.", "known_error": "Against 60 measured levels of pairs, most of them in Si and none a deep one in an oxide, this method's HSE06 missed by 0.09 eV on average and by at most 0.42, so close levels or spins may be in the wrong order, and 14 of the 60 came out metastable or at or beyond a band's edge. Against 18 measured binding energies HSE06 missed by 0.21 eV on average and by at most 0.74, nearly always binding too strongly. Other functionals' values weren't checked against measurements. Levels in wide-gap oxides and nitrides are probably less sure, since they move with the share of exact exchange. The large cell moved about 95% of r²SCAN's levels and bindings by 0.09 eV or less, though it tends to move a layered host's further. Searching 61 defects again, with three times the random moves, found a lower state in HSE06 for 5 of them, by 0.2 to 0.5 eV, and at 7 of 183 stable charges.", "definitions": "The two parts are nearest neighbours of their kinds of site, and an interstitial lies beside its partner or on an atom beside it. A binding energy is the separate parts' energy less the pair's, so it's positive where they attract. At a fixed charge the parts share it in the cheapest way that their counted states allow, which may leave a hole (h⁺) or an electron (e⁻) to the crystal. At a given Fermi level each has its own stable charge, and electrons come and go at that level. A neutral defect is the lowest of its neutral state and its charged ones with their carriers given to the crystal, at the band's edge or self-trapped. Each charge has the lowest sites, shape and spin that were found for it, so a level may join states on unlike sites. Levels are thermodynamic. Stable charges, structures and unlabelled values are HSE06's. A level at or just beyond an edge is of a localised state, and may lie inside the real gap, above all where HSE06's is too narrow. Another functional's values are for the same charges, from its own valence band, and may lie outside its own gap. They're left out where no such state was obtained in it, or its lowest isn't counted. A state isn't counted if a carrier has over 30% of its weight spread on the far half of the atoms, so shallow, hydrogen-like levels are missing, and such a donor or acceptor shows as charged across the gap. Nor is one in which the host breaks down at an extreme charge, by joining its anions with more holes than the parts bring or by further atoms leaving their sites, though most that have a milder charge's shape do count, as do most pairs with v_O at +2. Such states weren't searched in full. A state's energy is its cell's less the perfect cell's, with its electrons exchanged at the valence band's top and no reservoir for its atoms. Its nearest atoms are in Å from its middle. An atom's moment is the spin in its share of the cell, which can be a neighbour's dangling bond's. A small v is a vacancy.", "notes_with_values_in_HSE06_unless_they_name_another_method": [], "band_gap_eV": {"HSE06": 1.14, "r2SCAN": 0.77}, "binding_energies": {"at_fixed_charge": [{"reaction": "Ge_Si(0) + O_i(0) → Ge_Si–O_i(0)", "binding_eV": {"HSE06": 0.0, "r2SCAN": 0.0, "r2SCAN_in_the_large_cell": 0.0}}], "by_fermi_level_in_HSE06": [{"fermi_level": "the valence band's top", "reaction": "Ge_Si(0) + O_i(0) → Ge_Si–O_i(0)", "binding_eV": {"HSE06": 0.0}}, {"fermi_level": "mid-gap", "reaction": "Ge_Si(0) + O_i(0) → Ge_Si–O_i(0)", "binding_eV": {"HSE06": 0.0}}, {"fermi_level": "the conduction band's bottom", "reaction": "Ge_Si(0) + O_i(0) → Ge_Si–O_i(0)", "binding_eV": {"HSE06": 0.0}}], "between_neutral_defects_in_HSE06": {"binding_eV": {"HSE06": 0.0}, "with_their_carriers_in_the_crystal": []}}, "stable_charges_in_HSE06": [0], "charge_transition_levels": [], "parts_alone": {"Ge_Si": {"stable_charges_in_HSE06": [0], "charge_transition_levels": []}, "O_i": {"stable_charges_in_HSE06": [0], "charge_transition_levels": []}}, "states": [{"method": "HSE06, with r²SCAN's change to the finer mesh in its energy", "charge": 0, "stable_for_fermi_levels_eV": [0.0, 1.14], "net_spin_μB": 0, "structure": "One O lies between the sites, with 2 Si at 1.61 Å. One Ge lies on a 4-fold site of Si, with 4 Si at 2.37 to 2.40 Å. Those two atoms are 3.23 Å apart. Of the host's other atoms, these have drawn apart: Si–Si from 2.36 to 3.20 Å.", "energy_eV": {"HSE06": -4226.75}, "of_which_Kumagai_Oba_correction_eV": 0, "nearest_atoms": ["O 0.41 1.08 1.13", "Ge -0.41 -1.08 -1.13", "Si 1.21 0.14 0.09", "Si -0.67 1.97 1.92", "Si 0.97 -2.44 -2.49", "Si -1.81 0.38 -2.43", "Si -1.81 -2.37 0.33", "Si 0.87 3.21 3.15", "Si 2.41 -1.13 1.63", "Si 2.39 1.69 -1.17", "Si -1.90 0.39 3.12", "Si -1.89 3.16 0.33"]}], "search": {"charges_tried": [-2, -1, 0, 1, 2], "r2SCAN_relaxations_in_the_small_cell": 301, "r2SCAN_relaxations_in_the_main_cell": 11, "HSE06_relaxations": 1}, "host_crystal": {"lattice": "relaxed in r²SCAN", "primitive_cell_Å": ["0.0000 2.7221 -2.7221", "-2.7221 -2.7221 0.0000", "0.0000 2.7221 2.7221"], "atoms_Å": ["Si -2.0415 0.6805 -2.0416", "Si -0.6805 2.0416 2.0416"], "static_permittivity_in_r2SCAN_xx_yy_zz": [11.7, 11.7, 11.7], "supercells": {"small": {"atoms": 64, "nearest_image_Å": 10.9}, "main": {"atoms": 216, "nearest_image_Å": 16.3, "matrix": [[-3, -6, -3], [-3, 0, 3], [-3, 0, -3]], "k_point": [0.23, -0.23, -0.25]}, "large": {"atoms": 512, "nearest_image_Å": 21.8}}}, "run_times": ["search of many r²SCAN relaxations, four at a time, in the small cell, 9 runs (64 to 65 atoms): 481 to 1,325 s each on 16 vCPUs (AMD EPYC).", "r²SCAN relaxation, in the main cell, 12 runs: 70 to 432 s each on 8 vCPUs (AMD EPYC).", "HSE06 band edges, in the primitive cell (2 atoms): 7 s on 32 vCPUs (AMD EPYC).", "r²SCAN band edges, in the primitive cell, 2 runs (2 atoms): 6 to 14 s each on 32 vCPUs (AMD EPYC).", "HSE06 relaxation, in the main cell, 2 runs: 7 to 8 s each on one H100.", "r²SCAN single point, in the main cell on 2×2×2 k-points, 3 runs: 87 to 121 s each on 16 vCPUs (AMD EPYC).", "r²SCAN single point, in the main cell: 61 s on 8 vCPUs (AMD EPYC).", "r²SCAN relaxation, in the large cell: 113 s on 32 vCPUs (AMD EPYC).", "r²SCAN relaxation, in the large cell: 9 s on one H100."]}